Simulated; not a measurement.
{"formula": "Fe2Te4O11", "space_group": "P2_1/c", "property": "a calculation that gave no result", "of": {"calculation": "the analysis of the band edges"}, "method": {"name": "the analysis of the band edges, for the crystal as relaxed in r²SCAN+U (U = 2.5 eV on Fe)", "program": "dft"}, "notes": ["The remaining notes are on the crystal's structure and ground state.", "In our tests on oxides, the gap in r²SCAN with a U missed measured ones by 0.5 eV on average, and was about as often too wide as too narrow.", "r²SCAN+U can choose the wrong magnetic order, or give one to a crystal that really has none."], "structure": {"cell": {"a": 11.861, "b": 6.981, "c": 14.198, "beta": 123.17}, "sites": [["Fe", "4e", 0.1143, 0.2462, 0.3714], ["Fe", "4e", 0.285, 0.5451, 0.5986], ["Te", "4e", 0.0025, 0.2409, 0.523], ["Te", "4e", 0.2284, 0.7005, 0.3364], ["Te", "4e", 0.3753, 0.2048, 0.3653], ["Te", "4e", 0.3991, 0.1018, 0.6469], ["O", "4e", 0.0451, 0.7437, 0.2721], ["O", "4e", 0.0701, 0.0625, 0.4607], ["O", "4e", 0.0947, 0.0804, 0.9734], ["O", "4e", 0.164, 0.7231, 0.6134], ["O", "4e", 0.2063, 0.0756, 0.8228], ["O", "4e", 0.2431, 0.0653, 0.3722], ["O", "4e", 0.278, 0.7094, 0.4853], ["O", "4e", 0.2933, 0.1791, 0.2071], ["O", "4e", 0.3653, 0.1732, 0.0632], ["O", "4e", 0.4553, 0.6767, 0.7096], ["O", "4e", 0.4744, 0.5374, 0.8951]], "relaxed_in": "r²SCAN+U (U = 2.5 eV on Fe)", "starting_structure": "a measured one from the Crystallography Open Database"}, "ground_state": {"method": "r²SCAN+U", "program": "dft", "energy_above_hull_meV_per_atom": 0, "magnetic_order": "antiferromagnetic"}, "notes_on_the_results": {"notes": ["The DFT code has no result, since this run didn't finish."]}, "run_times": {"this_calculation": ["r²SCAN+U single point with density of states, out of memory (136 atoms, 36 k-points, 96-point k-mesh for the density of states, spin-polarised): 11 min on 32 vCPUs (Intel Xeon)."]}}